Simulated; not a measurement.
{"material": "C2/m NbSb₂(10-1) on Cmcm ScSi(001)", "family": "joints between two conductors", "design": {"substrate": "ScSi", "film": "NbSb2", "fit": 1}, "method": "One abrupt interface between two stoichiometric slabs in vacuum, at 0 K, with the film strained to the substrate. Indices are on the axes of each space group's standard setting. Each crystal was relaxed beforehand in r²SCAN+rVV10 in VASP. The learned potential PET-MAD ranked its faces and endings, and with D3 chose the arrangement, and but for magnetic metals and some other magnets set the film's thinning and inner displacements and each slab's far face, which DFT holds as they are. r²SCAN+rVV10 in our DFT code (PAW, 480 eV, dipole correction) relaxed up to 6 Å on each side of the interface, and the same atoms of each slab alone, for up to three pairs of endings. The values are those of the pair with the highest work of separation less the cost of its two cuts, which is the potential's less what the bare slabs gain in DFT.", "check_against_measurements": {"summary": "The works were compared with published values for 30 pairs. The 6 pairs of solid elements, whose values rest on estimated surface energies, were 0.27 J/m² off (root mean square), but the 24 of a metal on a carbide, nitride or boride, mostly measured as liquid drops and then raised by 28% (the median by which the solid metals' calculated surface energies exceed their liquids' measured surface tensions), were 1.3 J/m² too high on average, and their differences hardly beat predicting none (1.15 against 1.26 J/m²). The work functions of 41 faces, nearly all of elements, were 0.31 eV off, and 0.11 eV too low on average. Works between other compounds, and the distance, are unchecked. About a fifth of the library was added after this comparison: most of its magnets, ordered alloys and semimetals, every crystal of over 24 atoms, and those with Pr, Nd or a noble gas.", "properties": {"work of separation": {"bar": "missed, with an error in a change of 1.18 J/m², against a bar of 0.45 and 1.44 for predicting no change", "least_change_taken_as_resolved": "1.45 J/m²"}, "contact potential": {"bar": "missed, with an error in a change of 0.41 eV, against a bar of 0.30 and 0.82 for predicting no change", "least_change_taken_as_resolved": "0.45 eV"}}}, "warnings": ["Nothing tests how far the two crystals would react in time, or whether this interface could be grown. Other faces, endings or oxygen contents can give very different values."], "caution": "Some of these results are doubtful; see the notes after them.", "substrate": {"formula": "ScSi", "space_group": "Cmcm", "lattice_lengths_A": [3.986, 9.885, 3.663], "face": "(001)", "cells_in_the_ending": 1, "outer_planes_before_relaxing": "ScSi, ScSi at 1.8 Å", "on_the_relaxed_bare_face": "each element's outermost atom lies at a depth of 0.0 Å for Si and 0.1 Å for Sc", "bare_work_function_eV": 3.73}, "film": {"formula": "NbSb2", "space_group": "C2/m", "lattice_lengths_A": [10.262, 3.658, 8.371], "face": "(10-1)", "cells_in_the_ending": 1, "outer_planes_before_relaxing": "Sb, Sb at 0.7 Å, Nb at 1.3 Å, Nb at 1.9 Å", "on_the_relaxed_bare_face": "each element's outermost atom lies at a depth of 0.0 Å for Sb and 1.3 Å for Nb", "note": "The lattice lengths are the unstrained crystal's, and the bare levels the strained film's.", "bare_work_function_eV": 4.9}, "fit": "4 cells of NbSb₂(10-1) on 7 of ScSi(001), with [1-11] along [010], in 137.9 Å² and 170 atoms; the film is strained by +2.4% and −2.6% in the plane and +0.3% along its normal", "values": {"work_of_separation_J_per_m2": 1.36, "shortest_distance_across_A": 2.51, "contact_potential_eV": 1.17}, "standard_errors": {}, "definitions": {"work_of_separation_J_per_m2": "The energy to part the interface into two relaxed slabs, with the film still strained.", "shortest_distance_across_A": "The shortest distance between an atom of the substrate and one of the film.", "contact_potential_eV": "The film's work function less the substrate's, on the bare faces that join."}, "search": ["the learned potential PET-MAD, with D3's dispersion, relaxed 32 placings, and has a work of separation of 1.72 J/m² for this one", "ScSi ends, before relaxing and in one cell of its face, in ScSi, ScSi at 1.8 Å", "NbSb₂ ends, before relaxing and in one cell of its face, in Sb, Sb at 0.7 Å, Nb at 1.3 Å, Nb at 1.9 Å"], "other_endings": [], "bonding": "shortest distance across 2.51 Å (Sb–Si, the film's atom first); contacts within 1.17 times their covalent radii and 0.7 Å of both atoms' shortest: Sb–Si 4.4 per nm² at 2.51–2.81 Å, Sb–Sc 10.2 per nm² at 2.72–3.25 Å, Nb–Si 1.5 per nm² at 2.86–3.03 Å, Nb–Sc 2.2 per nm² at 3.11–3.71 Å", "structure": {"cell_A": [[0.0, 9.885, 0.0], [-13.951, 4.942, 0.0], [0.0, 0.0, 38.4]], "symbols": "Sc Si Sc Si Sc Si Sc Si Sc Si Sc Si Sc Si Sc Si Sc Si Sc Si Sc Si Sc Si Sc Si Sc Si Sc Si Sc Si Sc Si Sc Si Sc Si Sc Si Sc Si Sc Si Sc Si Sc Si Sc Si Sc Si Sc Si Sc Si Sc Si Sc Si Sc Si Sc Si Sc Si Sc Si Sc Si Sc Si Sc Si Sc Si Sc Si Sc Si Sc Si Sc Si Sc Si Sc Si Sc Si Sc Si Sc Si Sc Si Sc Si Sb Sb Nb Nb Sb Sb Sb Sb Nb Nb Sb Sb Sb Sb Nb Nb Sb Sb Sb Sb Nb Nb Sb Sb Sb Sb Nb Nb Sb Sb Sb Sb Nb Nb Sb Sb Sb Sb Nb Nb Sb Sb Sb Sb Nb Nb Sb Sb Sb Sb Nb Nb Sb Sb Sb Sb Nb Nb Sb Sb Sb Sb Nb Nb Sb Sb Sb Sb Nb Nb Sb Sb", "substrate_atoms": 98, "positions_from_the_learned_potential_A": [[-9.97, 3.58, 7.49], [-9.96, 10.48, 7.36], [-7.97, 11.24, 9.24], [-7.97, 4.14, 9.27], [-9.97, 3.53, 11.1], [-9.97, 10.65, 11.11], [-7.97, 11.26, 12.92], [-7.97, 4.15, 12.92], [-9.93, 3.52, 14.73], [-9.94, 10.66, 14.77], [-7.89, 11.27, 16.7], [-7.97, 4.08, 16.64], [-9.99, 3.69, 18.59], [-10.06, 10.73, 18.31], [-7.97, 8.52, 7.49], [-7.97, 5.54, 7.36], [-5.98, 6.3, 9.24], [-5.98, 9.08, 9.27], [-7.97, 8.47, 11.1], [-7.97, 5.71, 11.11], [-5.98, 6.32, 12.92], [-5.98, 9.09, 12.92], [-7.97, 8.47, 14.76], [-7.95, 5.7, 14.77], [-5.98, 6.34, 16.65], [-5.99, 9.15, 16.59], [-7.97, 8.55, 18.39], [-7.77, 5.49, 18.51], [-5.98, 3.58, 7.49], [-5.98, 10.48, 7.36], [-3.99, 11.24, 9.24], [-3.99, 4.14, 9.27], [-5.98, 3.53, 11.1], [-5.98, 10.65, 11.11], [-3.99, 11.26, 12.92], [-3.99, 4.15, 12.92], [-6.0, 3.53, 14.73], [-5.99, 10.67, 14.74], [-3.94, 1.41, 16.5], [-4.02, 4.16, 16.53], [-5.86, 3.57, 18.59], [-5.45, 10.66, 18.6], [-3.99, 8.52, 7.49], [-3.99, 5.54, 7.36], [-1.99, 6.3, 9.24], [-1.99, 9.08, 9.27], [-3.99, 8.47, 11.1], [-3.99, 5.71, 11.11], [-1.99, 6.32, 12.92], [-1.99, 9.09, 12.92], [-4.01, 8.48, 14.72], [-4.01, 5.72, 14.73], [-2.03, 6.32, 16.57], [-1.99, 9.11, 16.5], [-4.0, 8.41, 18.17], [-3.96, 5.62, 18.39], [-1.99, 3.58, 7.49], [-1.99, 10.48, 7.36], [-13.95, 6.3, 9.24], [-13.95, 9.08, 9.27], [-1.99, 3.53, 11.1], [-1.99, 0.77, 11.11], [-13.95, 6.32, 12.92], [-0.0, 4.15, 12.92], [-2.01, 3.54, 14.71], [-2.01, 0.79, 14.68], [-0.07, 1.41, 16.41], [-0.04, 4.15, 16.57], [-2.1, 3.57, 18.38], [-1.96, 0.86, 18.36], [-0.0, 8.52, 7.49], [-13.95, 10.48, 7.36], [-11.96, 11.24, 9.24], [-11.96, 14.02, 9.27], [-0.0, 8.47, 11.1], [-0.0, 5.71, 11.11], [-11.96, 11.26, 12.92], [-11.96, 14.03, 12.92], [-0.01, 8.46, 14.69], [-0.02, 5.71, 14.73], [-12.01, 11.25, 16.53], [-11.94, 13.94, 16.49], [-0.04, 8.51, 18.27], [-0.03, 5.66, 18.39], [-11.96, 8.52, 7.49], [-11.96, 5.54, 7.36], [-9.96, 6.3, 9.24], [-9.96, 9.08, 9.27], [-11.96, 8.47, 11.1], [-11.96, 5.71, 11.11], [-9.96, 6.32, 12.92], [-9.96, 9.09, 12.92], [-11.95, 8.47, 14.73], [-11.92, 5.71, 14.74], [-9.82, 6.33, 16.64], [-9.98, 9.08, 16.59], [-11.96, 8.52, 18.41], [-12.02, 5.78, 18.02], [-1.69, 6.85, 31.04], [-0.35, 3.34, 30.54], [-2.75, 4.53, 29.6], [-0.36, 8.53, 29.08], [-13.35, 6.27, 28.74], [-1.46, 6.3, 27.75], [-2.16, 3.19, 27.14], [-4.27, 8.27, 26.43], [-13.71, 7.11, 25.84], [-0.9, 4.98, 25.19], [-3.38, 6.3, 24.66], [-1.97, 2.7, 23.85], [-13.2, 5.84, 23.34], [-1.28, 5.88, 22.41], [-3.81, 7.23, 22.01], [-11.92, 7.6, 21.48], [-0.22, 3.95, 20.55], [-2.24, 8.71, 20.22], [-12.15, 13.03, 31.04], [-10.82, 9.52, 30.54], [-13.22, 10.7, 29.6], [-10.82, 4.83, 29.08], [-9.86, 7.5, 28.74], [-11.92, 12.48, 27.75], [-12.63, 9.37, 27.14], [-0.78, 9.5, 26.43], [-10.22, 8.34, 25.84], [-11.32, 11.17, 25.2], [-13.81, 12.48, 24.69], [-12.43, 8.91, 23.94], [-9.68, 7.09, 23.33], [-11.71, 12.09, 22.41], [-0.26, 8.49, 22.08], [-8.21, 8.77, 21.48], [-10.65, 10.0, 20.75], [-12.79, 5.17, 20.31], [-8.66, 4.38, 31.04], [-7.33, 10.76, 30.54], [-9.73, 11.94, 29.6], [-7.33, 6.06, 29.08], [-6.37, 8.74, 28.74], [-8.44, 3.83, 27.75], [-9.14, 10.61, 27.14], [-11.24, 5.8, 26.43], [-6.73, 9.58, 25.84], [-7.84, 12.4, 25.19], [-10.3, 3.86, 24.66], [-8.91, 10.12, 23.92], [-6.13, 8.25, 23.32], [-8.28, 3.37, 22.34], [-10.69, 4.84, 22.05], [-4.91, 9.93, 21.25], [-7.48, 11.17, 20.18], [-9.63, 6.65, 20.06], [-5.18, 5.61, 31.04], [-3.84, 2.11, 30.54], [-6.24, 3.29, 29.6], [-3.85, 7.3, 29.08], [-2.88, 9.97, 28.74], [-4.95, 5.06, 27.75], [-5.65, 11.84, 27.14], [-7.76, 7.03, 26.43], [-3.25, 10.81, 25.84], [-4.39, 3.74, 25.17], [-6.86, 5.09, 24.61], [-5.45, 11.32, 23.84], [-2.71, 9.57, 23.26], [-4.78, 4.59, 22.36], [-7.34, 5.98, 21.94], [-1.39, 1.41, 21.23], [-3.86, 2.57, 20.52], [-5.92, 7.47, 20.09]], "relaxed_positions_A": [[-9.97, 3.58, 7.49], [-9.96, 10.48, 7.36], [-7.97, 11.24, 9.24], [-7.97, 4.14, 9.27], [-9.97, 3.53, 11.1], [-9.97, 10.65, 11.11], [-7.97, 11.26, 12.92], [-7.97, 4.15, 12.92], [-9.93, 3.57, 14.76], [-9.95, 10.7, 14.79], [-7.91, 11.29, 16.75], [-7.97, 4.12, 16.67], [-9.93, 3.74, 18.66], [-10.12, 10.8, 18.4], [-7.97, 8.52, 7.49], [-7.97, 5.54, 7.36], [-5.98, 6.3, 9.24], [-5.98, 9.08, 9.27], [-7.97, 8.47, 11.1], [-7.97, 5.71, 11.11], [-5.98, 6.32, 12.92], [-5.98, 9.09, 12.92], [-7.97, 8.52, 14.81], [-7.95, 5.74, 14.78], [-5.98, 6.35, 16.66], [-6.0, 9.19, 16.63], [-8.0, 8.58, 18.44], [-7.74, 5.53, 18.55], [-5.98, 3.58, 7.49], [-5.98, 10.48, 7.36], [-3.99, 11.24, 9.24], [-3.99, 4.14, 9.27], [-5.98, 3.53, 11.1], [-5.98, 10.65, 11.11], [-3.99, 11.26, 12.92], [-3.99, 4.15, 12.92], [-5.99, 3.58, 14.76], [-5.99, 10.71, 14.77], [-3.95, 1.44, 16.52], [-4.01, 4.2, 16.57], [-5.84, 3.57, 18.6], [-5.43, 10.68, 18.6], [-3.99, 8.52, 7.49], [-3.99, 5.54, 7.36], [-1.99, 6.3, 9.24], [-1.99, 9.08, 9.27], [-3.99, 8.47, 11.1], [-3.99, 5.71, 11.11], [-1.99, 6.32, 12.92], [-1.99, 9.09, 12.92], [-4.01, 8.53, 14.75], [-4.0, 5.76, 14.74], [-2.03, 6.34, 16.58], [-1.99, 9.16, 16.55], [-3.99, 8.42, 18.2], [-3.96, 5.66, 18.47], [-1.99, 3.58, 7.49], [-1.99, 10.48, 7.36], [-13.95, 6.3, 9.24], [-13.95, 9.08, 9.27], [-1.99, 3.53, 11.1], [-1.99, 0.77, 11.11], [-13.95, 6.32, 12.92], [0.0, 4.15, 12.92], [-2.01, 3.58, 14.72], [-2.01, 0.8, 14.7], [-0.04, 1.42, 16.43], [-0.04, 4.18, 16.62], [-2.12, 3.62, 18.43], [-1.95, 0.91, 18.38], [-0.0, 8.52, 7.49], [-13.95, 10.48, 7.36], [-11.96, 11.24, 9.24], [-11.96, 14.02, 9.27], [-0.0, 8.47, 11.1], [-0.0, 5.71, 11.11], [-11.96, 11.26, 12.92], [-11.96, 14.03, 12.92], [0.01, 8.5, 14.74], [-0.02, 5.74, 14.75], [-12.02, 11.27, 16.56], [-11.92, 13.97, 16.57], [-0.03, 8.55, 18.3], [-0.05, 5.73, 18.44], [-11.96, 8.52, 7.49], [-11.96, 5.54, 7.36], [-9.96, 6.3, 9.24], [-9.96, 9.08, 9.27], [-11.96, 8.47, 11.1], [-11.96, 5.71, 11.11], [-9.96, 6.32, 12.92], [-9.96, 9.09, 12.92], [-11.95, 8.51, 14.77], [-11.91, 5.74, 14.76], [-9.82, 6.36, 16.7], [-9.98, 9.14, 16.66], [-11.96, 8.57, 18.47], [-12.02, 5.82, 18.11], [-1.7, 6.87, 31.14], [-0.36, 3.36, 30.64], [-2.76, 4.55, 29.7], [-0.37, 8.55, 29.18], [-13.36, 6.29, 28.84], [-1.47, 6.32, 27.86], [-2.17, 3.22, 27.24], [-4.28, 8.29, 26.54], [-13.72, 7.13, 25.94], [-0.9, 4.99, 25.29], [-3.38, 6.31, 24.73], [-1.96, 2.69, 23.96], [-13.2, 5.81, 23.44], [-1.25, 5.84, 22.48], [-3.78, 7.21, 22.08], [-11.92, 7.59, 21.57], [-0.21, 3.9, 20.57], [-2.27, 8.75, 20.28], [-12.16, 13.05, 31.14], [-10.83, 9.54, 30.64], [-13.23, 10.73, 29.7], [-10.83, 4.85, 29.18], [-9.87, 7.52, 28.84], [-11.93, 12.5, 27.86], [-12.64, 9.4, 27.24], [-0.79, 9.52, 26.54], [-10.23, 8.37, 25.94], [-11.33, 11.18, 25.29], [-13.83, 12.48, 24.77], [-12.43, 8.91, 24.02], [-9.64, 7.05, 23.42], [-11.73, 12.06, 22.48], [-0.29, 8.48, 22.15], [-8.16, 8.75, 21.54], [-10.6, 9.96, 20.81], [-12.82, 5.18, 20.4], [-8.67, 4.4, 31.14], [-7.34, 10.78, 30.64], [-9.74, 11.96, 29.7], [-7.34, 6.08, 29.18], [-6.38, 8.76, 28.84], [-8.45, 3.85, 27.86], [-9.15, 10.63, 27.24], [-11.25, 5.82, 26.54], [-6.74, 9.6, 25.94], [-7.86, 12.41, 25.28], [-10.32, 3.85, 24.74], [-8.91, 10.11, 24.01], [-6.11, 8.24, 23.41], [-8.32, 3.34, 22.4], [-10.7, 4.84, 22.12], [-4.92, 9.91, 21.31], [-7.45, 11.13, 20.2], [-9.65, 6.63, 20.1], [-5.19, 5.64, 31.14], [-3.85, 2.13, 30.64], [-6.25, 3.31, 29.7], [-3.86, 7.32, 29.18], [-2.89, 10.0, 28.84], [-4.96, 5.09, 27.86], [-5.66, 11.87, 27.24], [-7.77, 7.05, 26.54], [-3.26, 10.84, 25.94], [-4.39, 3.75, 25.26], [-6.87, 5.08, 24.7], [-5.45, 11.32, 23.94], [-2.71, 9.55, 23.35], [-4.76, 4.57, 22.44], [-7.35, 5.96, 22.03], [-1.4, 1.38, 21.33], [-3.85, 2.55, 20.59], [-5.92, 7.47, 20.15]], "largest_force_eV_per_A": 0.061}, "notes_on_the_results": {"warnings": ["NbSb₂ has few states at its Fermi level, which its faces, strain or doping can therefore move, and it's calculated without spin–orbit coupling."]}, "run_times": ["structure search with the learned potential PET-MAD and D3 (170 atoms): 289 s on 16 vCPUs (AMD EPYC).", "r²SCAN+rVV10 relaxation of a slab in our DFT code, 3 runs (72 to 170 atoms): 95 to 481 s each on 16 vCPUs (AMD EPYC, Intel Xeon).", "r²SCAN+rVV10 single point of a slab in our DFT code (170 atoms): 586 s on 60 vCPUs (Intel Xeon).", "r²SCAN+rVV10 single point of a slab in our DFT code, 2 runs (72 to 98 atoms): 87 to 175 s each on 16 vCPUs (AMD EPYC)."]}